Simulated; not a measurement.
{"formula": "TaNbO4", "space_group": "I4_1md", "property": "elastic stiffness", "method": {"name": "r²SCAN, from the stresses under strains of about 1% with the atoms relaxed, at 0 K", "program": "dft", "known_error": "In our tests of r²SCAN on semiconductors and insulators without moments, the bulk modulus was typically 6% from the measured one (167 crystals), and the shear modulus 4%, mostly too high (57). The strained cells have tetrahedra with Blöchl's correction."}, "notes": ["The constants are the independent ones, in Voigt's notation, with x along a and y in the plane of a and b.", "The first three moduli are a polycrystal's, as Hill's means of Reuss's and Voigt's bounds, and they give the sound speeds and the Debye temperature. The hydrostatic bulk modulus is a single crystal's, in the limit of zero pressure. The minimum conductivity is Cahill's estimate of what vibrations alone would carry in the same solid fully disordered, at high temperature, and isn't the crystal's.", "An elastically stable crystal can still have unstable vibrations.", "The values leave out spin–orbit coupling."], "caution": "The crystal's structure or ground state is in some doubt; see the notes after the results.", "structure": {"cell": {"a": 6.912, "c": 5.933}, "sites": [["Ta", "4a", 0, 0, 0], ["Nb", "4a", 0, 0, 0.4636], ["O", "8b", 0, 0.2107, 0.7367], ["O", "8b", 0, 0.2198, 0.2127]], "relaxed_in": "r²SCAN", "starting_structure": "a guess, made by putting other elements into another crystal's structure, and relaxing or resizing it with learned potentials"}, "values": {"bulk_modulus_GPa": 264, "shear_modulus_GPa": 89.4, "young_modulus_GPa": 241, "poisson_ratio": 0.35, "elastically_stable": true, "elastic_constants_GPa": {"C11": 471, "C12": 133, "C13": 200, "C33": 374, "C44": 79.3, "C66": 56.2}, "density_g_per_cm3": 7.92, "hydrostatic_bulk_modulus_GPa": 264, "bulk_modulus_bounds_GPa": [264, 265], "shear_modulus_bounds_GPa": [83.6, 95.2], "universal_anisotropy_index": 0.7, "bulk_over_shear_modulus": 2.96, "young_moduli_along_x_y_z_GPa": [362, 362, 242], "linear_compressibilities_along_x_y_z_per_TPa": [1.19, 1.19, 1.4], "longitudinal_sound_speed_km_per_s": 6.96, "transverse_sound_speed_km_per_s": 3.36, "mean_sound_speed_km_per_s": 3.78, "debye_temperature_K": 494, "minimum_lattice_thermal_conductivity_W_per_m_K": 1.5}, "ground_state": {"method": "r²SCAN", "program": "dft", "energy_above_hull_meV_per_atom": 81, "magnetic_order": "none"}, "notes_on_the_results": {"notes": ["The remaining notes are on the crystal's structure and ground state.", "Another structure of this formula, one from OQMD in space group C2/m, lies 24 meV per atom below the crystal.", "In r²SCAN, a gap as narrow as this crystal's is often half the real one, or less."]}, "run_times": {"this_property": ["r²SCAN relaxation in a fixed cell for the elastic constants, 5 runs (12 atoms, 12×12×12 k-mesh): from 18 s (1 step) to 2.1 min (10 steps) on 16 vCPUs, summing to 5.5 min.", "r²SCAN single point for the elastic constants (12 atoms, 12×12×12 k-mesh): 23 s on 16 vCPUs (Intel Xeon).", "Together these used 94 vCPU-minutes."]}}